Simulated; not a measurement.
{"material": "amorphous P₂Si₂O₉ on Ge", "family": "amorphous insulators on silicon, germanium and other cubic channels", "design": {"channel": "Ge", "host": "Si", "guest": "P", "share": 0.5, "nitrogen": 0}, "what": "one cell of amorphous P₂Si₂O₉", "formula": "O81P18Si18", "method": "Quenched from the melt with the learned potential PET-MAD, which also gave the vibrations, and relaxed with its cell in r²SCAN (our DFT code). The gap with vibrations is from one snapshot, so its difference from the gap at rest is noisy. A gap is at Γ. It passes over one filled level for every 20 anions, and up to as many empty ones that are spread over fewer than ten atoms. The optical permittivity is from r²SCAN in VASP.", "check_against_measurements": {"summary": "This method failed its check, against internal photoemission from one group on 12 channels and photoemission from seven groups on silicon. Between channels, a change in the insulator's conduction edge over the channel's valence edge was 0.68 eV off (root mean square), where 0.5 was allowed and predicting no change gives 0.70. A change of insulator was 0.69 eV off for electrons, against 0.64, and 0.87 for holes, against 0.92. Without silica, both were about twice as far off as predicting no change. Against internal photoemission, the conduction edges of insulators other than silica lay 0.5 eV too low on silicon, on average, and 0.5 eV too high on germanium. Barriers for holes were 0.7 eV too high on average, and Al₂O₃'s and HfO₂'s on silicon 0.9 to 2.3 eV too high. Nine of the alloy channels weren't compared, SiGe among them. The channel's gap, which the barrier for electrons subtracts, is unchecked, as are the density, the permittivity and the bonds.", "properties": {}}, "caveats": ["By our own rule, a cell is partly crystallised if its cations' strongest Bragg peak is over half a perfect crystal's. Glassy ones have 0.15 to 0.4 of it, and some lie between.", "The hybrid's gaps of these glasses can miss those of real films by about 2 eV either way. Silica's is 9.9 eV against a measured 8.9 (Afanas'ev and Stesmans, 2000)."], "quench_ps": 13.8, "partly_crystallised": false, "density_g_cm3": 1.997, "optical_permittivity_zz": 2.022, "gap_ev": {"r2scan": 4.871, "hse06": 5.984, "dielectric_dependent_pbe0": 9.336, "dielectric_dependent_pbe0_with_vibrations": 8.721}, "cations": {"P": {"anions_around": 4.0, "median_bond_angstrom": 1.558}, "Si": {"anions_around": 4.056, "median_bond_angstrom": 1.618}}, "largest_force_left_ev_angstrom": 0.046, "structure_from_learned_potential": {"lattice_angstrom": [[12.677, 0.0, 0.0], [0.0, 12.677, 0.0], [0.0, 0.0, 12.677]], "sites_fractional": [["O", 0.7309, 0.9188, 0.056], ["P", 0.0975, 0.2347, 0.1695], ["O", 0.2446, 0.1062, 0.98], ["O", 0.191, 0.2667, 0.8674], ["P", 0.801, 0.5084, 0.0146], ["O", 0.7056, 0.074, 0.1916], ["P", 0.7445, 0.6182, 0.8134], ["O", 0.5713, 0.9836, 0.3259], ["O", 0.3819, 0.2422, 0.3296], ["P", 0.8616, 0.9161, 0.3401], ["O", 0.1761, 0.7911, 0.5284], ["O", 0.14, 0.014, 0.442], ["O", 0.1733, 0.4001, 0.4572], ["O", 0.1771, 0.2427, 0.2633], ["O", 0.4881, 0.6146, 0.0916], ["O", 0.036, 0.1651, 0.5238], ["O", 0.5714, 0.9182, 0.9312], ["O", 0.738, 0.5085, 0.1208], ["Si", 0.7023, 0.5083, 0.4815], ["Si", 0.7839, 0.1013, 0.462], ["O", 0.965, 0.1703, 0.7197], ["O", 0.6532, 0.5636, 0.7423], ["O", 0.6756, 0.5986, 0.3923], ["O", 0.4575, 0.544, 0.6905], ["O", 0.1861, 0.0906, 0.6236], ["P", 0.1356, 0.8028, 0.7814], ["O", 0.9458, 0.8464, 0.3729], ["O", 0.8643, 0.0312, 0.3884], ["P", 0.9435, 0.1087, 0.6253], ["P", 0.1668, 0.2017, 0.9573], ["O", 0.495, 0.665, 0.4061], ["Si", 0.235, 0.9935, 0.6922], ["O", 0.7457, 0.8745, 0.3643], ["P", 0.9032, 0.6886, 0.111], ["Si", 0.8206, 0.4125, 0.1712], ["O", 0.8084, 0.7208, 0.1658], ["O", 0.5675, 0.0476, 0.7749], ["Si", 0.2674, 0.1905, 0.3366], ["O", 0.2249, 0.1893, 0.4594], ["O", 0.1695, 0.2609, 0.0704], ["O", 0.9617, 0.774, 0.0471], ["O", 0.1141, 0.7136, 0.7035], ["O", 0.5483, 0.9617, 0.1219], ["Si", 0.2926, 0.8422, 0.5217], ["O", 0.2424, 0.7803, 0.8326], ["Si", 0.284, 0.7973, 0.9586], ["O", 0.0526, 0.1495, 0.9594], ["Si", 0.7945, 0.0056, 0.1301], ["O", 0.9027, 0.4668, 0.2495], ["Si", 0.0086, 0.0697, 0.0505], ["Si", 0.3313, 0.035, 0.9158], ["O", 0.5699, 0.2838, 0.3254], ["O", 0.3879, 0.7625, 0.5383], ["O", 0.2762, 0.0651, 0.3065], ["O", 0.5748, 0.6833, 0.6036], ["Si", 0.6421, 0.9311, 0.4184], ["Si", 0.1046, 0.6965, 0.5732], ["O", 0.1512, 0.9117, 0.2668], ["O", 0.7202, 0.3982, 0.4221], ["O", 0.087, 0.5369, 0.3389], ["O", 0.4532, 0.3277, 0.1608], ["O", 0.9602, 0.995, 0.6083], ["Si", 0.9727, 0.5662, 0.286], ["O", 0.3081, 0.9298, 0.6124], ["O", 0.5281, 0.4988, 0.2981], ["O", 0.9792, 0.6881, 0.5572], ["O", 0.6416, 0.1035, 0.9629], ["O", 0.0489, 0.8085, 0.866], ["O", 0.1389, 0.9116, 0.7273], ["O", 0.9057, 0.624, 0.3764], ["P", 0.4772, 0.2582, 0.2477], ["Si", 0.583, 0.0436, 0.215], ["P", 0.5682, 0.6011, 0.3298], ["O", 0.6864, 0.0246, 0.4924], ["O", 0.8619, 0.9392, 0.2174], ["O", 0.4286, 0.7865, 0.1879], ["O", 0.1753, 0.7872, 0.0262], ["O", 0.8476, 0.6068, 0.7627], ["O", 0.5722, 0.8468, 0.4809], ["P", 0.3751, 0.5887, 0.0248], ["Si", 0.6958, 0.3031, 0.3418], ["P", 0.5124, 0.7184, 0.1492], ["O", 0.0495, 0.9543, 0.0197], ["O", 0.4035, 0.5146, 0.9413], ["O", 0.2873, 0.5792, 0.1], ["O", 0.2982, 0.901, 0.4068], ["O", 0.0694, 0.1133, 0.1579], ["O", 0.5946, 0.6829, 0.2384], ["O", 0.502, 0.1408, 0.2118], ["O", 0.8822, 0.0706, 0.0648], ["O", 0.804, 0.5549, 0.5423], ["O", 0.7423, 0.1972, 0.3912], ["O", 0.5945, 0.7782, 0.0699], ["O", 0.8627, 0.4038, 0.0444], ["P", 0.1092, 0.4943, 0.4557], ["P", 0.6117, 0.8956, 0.041], ["P", 0.5637, 0.5693, 0.6575], ["Si", 0.0616, 0.8319, 0.9958], ["O", 0.3707, 0.7104, 0.9747], ["O", 0.7527, 0.3241, 0.2282], ["O", 0.448, 0.0788, 0.9327], ["O", 0.9944, 0.4876, 0.5044], ["O", 0.745, 0.5095, 0.9108], ["O", 0.7044, 0.7079, 0.8737], ["O", 0.1577, 0.5907, 0.5211], ["P", 0.1429, 0.1164, 0.513], ["P", 0.2131, 0.9659, 0.3453], ["O", 0.2944, 0.0351, 0.7931], ["O", 0.3247, 0.9167, 0.9625], ["P", 0.5662, 0.0536, 0.8897], ["O", 0.8422, 0.1504, 0.5633], ["Si", 0.5094, 0.7404, 0.5088], ["Si", 0.9162, 0.5929, 0.4997], ["O", 0.8827, 0.6025, 0.0183], ["O", 0.608, 0.4945, 0.5665], ["O", 0.9924, 0.6382, 0.1808], ["O", 0.0041, 0.3005, 0.1808]]}, "structure_after_r2scan": {"lattice_angstrom": [[12.247, -0.238, -0.104], [-0.238, 12.827, 0.271], [-0.104, 0.271, 12.495]], "sites_fractional": [["O", 0.7186, 0.9111, 0.0689], ["P", 0.0902, 0.2381, 0.1501], ["O", 0.2426, 0.1396, 0.9638], ["O", 0.1749, 0.2924, 0.8414], ["P", 0.8084, 0.4951, 0.0372], ["O", 0.702, 0.0704, 0.1949], ["P", 0.7228, 0.599, 0.8373], ["O", 0.5652, 0.9773, 0.3384], ["O", 0.3909, 0.2629, 0.305], ["P", 0.8673, 0.9222, 0.3329], ["O", 0.175, 0.806, 0.5222], ["O", 0.1438, 0.0261, 0.4254], ["O", 0.208, 0.43, 0.4543], ["O", 0.1759, 0.2503, 0.2408], ["O", 0.4492, 0.6154, 0.1095], ["O", 0.0412, 0.1635, 0.5165], ["O", 0.5524, 0.9169, 0.9431], ["O", 0.7713, 0.4772, 0.1536], ["Si", 0.7023, 0.4856, 0.4983], ["Si", 0.7832, 0.0856, 0.4683], ["O", 0.9917, 0.1358, 0.7196], ["O", 0.618, 0.5443, 0.7762], ["O", 0.6624, 0.5718, 0.4063], ["O", 0.435, 0.5073, 0.6778], ["O", 0.2088, 0.095, 0.6044], ["P", 0.1299, 0.8163, 0.7805], ["O", 0.9539, 0.855, 0.369], ["O", 0.8648, 0.0337, 0.3833], ["P", 0.9579, 0.0896, 0.6194], ["P", 0.1546, 0.2229, 0.9325], ["O", 0.4776, 0.637, 0.4222], ["Si", 0.2468, 0.0005, 0.6862], ["O", 0.7468, 0.8748, 0.3492], ["P", 0.8919, 0.6909, 0.114], ["Si", 0.8841, 0.385, 0.1813], ["O", 0.7935, 0.7106, 0.1707], ["O", 0.566, 0.0485, 0.7827], ["Si", 0.2749, 0.2043, 0.3167], ["O", 0.2284, 0.2051, 0.4391], ["O", 0.1478, 0.2822, 0.0466], ["O", 0.9351, 0.7837, 0.04], ["O", 0.1105, 0.7287, 0.7036], ["O", 0.5332, 0.9556, 0.1347], ["Si", 0.2999, 0.8513, 0.5213], ["O", 0.2367, 0.7967, 0.8413], ["Si", 0.2697, 0.821, 0.9701], ["O", 0.0415, 0.1594, 0.9362], ["Si", 0.7861, 0.0093, 0.124], ["O", 0.9699, 0.4637, 0.2407], ["Si", 0.9976, 0.0759, 0.0286], ["Si", 0.3257, 0.0567, 0.9148], ["O", 0.5931, 0.2919, 0.2911], ["O", 0.3867, 0.7636, 0.5385], ["O", 0.2857, 0.0811, 0.293], ["O", 0.5643, 0.659, 0.6171], ["Si", 0.6451, 0.9126, 0.4199], ["Si", 0.1084, 0.706, 0.5735], ["O", 0.1648, 0.9199, 0.257], ["O", 0.7196, 0.3784, 0.4398], ["O", 0.1131, 0.5796, 0.3507], ["O", 0.4719, 0.3127, 0.1214], ["O", 0.972, 0.9811, 0.5901], ["Si", 0.9957, 0.5774, 0.2849], ["O", 0.3217, 0.9293, 0.6187], ["O", 0.4991, 0.4771, 0.3146], ["O", 0.9818, 0.6826, 0.5476], ["O", 0.6514, 0.0916, 0.9729], ["O", 0.0344, 0.8186, 0.8581], ["O", 0.1407, 0.9248, 0.7234], ["O", 0.9038, 0.6042, 0.3692], ["P", 0.4916, 0.2595, 0.2235], ["Si", 0.5764, 0.0382, 0.224], ["P", 0.5493, 0.5754, 0.3457], ["O", 0.6953, 0.994, 0.5043], ["O", 0.8713, 0.9524, 0.2089], ["O", 0.4196, 0.7777, 0.2245], ["O", 0.1554, 0.7986, 0.0316], ["O", 0.8223, 0.5855, 0.7769], ["O", 0.5839, 0.8141, 0.4761], ["P", 0.3665, 0.6201, 0.9994], ["Si", 0.7133, 0.2931, 0.3487], ["P", 0.4917, 0.7092, 0.1715], ["O", 0.0358, 0.9632, 0.0022], ["O", 0.4294, 0.5875, 0.9099], ["O", 0.2555, 0.5869, 0.0315], ["O", 0.311, 0.9227, 0.4091], ["O", 0.0651, 0.1195, 0.1369], ["O", 0.5795, 0.6585, 0.2514], ["O", 0.5, 0.1366, 0.2175], ["O", 0.8684, 0.0773, 0.0465], ["O", 0.8145, 0.5339, 0.5476], ["O", 0.7226, 0.1791, 0.4058], ["O", 0.5745, 0.7735, 0.0884], ["O", 0.8878, 0.401, 0.0433], ["P", 0.1367, 0.5164, 0.4621], ["P", 0.594, 0.8894, 0.0556], ["P", 0.5482, 0.5428, 0.6711], ["Si", 0.0411, 0.8403, 0.9891], ["O", 0.3706, 0.7525, 0.9967], ["O", 0.809, 0.3106, 0.2618], ["O", 0.4502, 0.0887, 0.9412], ["O", 0.017, 0.4887, 0.5037], ["O", 0.7288, 0.4981, 0.9443], ["O", 0.6917, 0.6915, 0.892], ["O", 0.1765, 0.6051, 0.5411], ["P", 0.1519, 0.1235, 0.4976], ["P", 0.2234, 0.9785, 0.3368], ["O", 0.3012, 0.0516, 0.7875], ["O", 0.2961, 0.9446, 0.9717], ["P", 0.5662, 0.0508, 0.8991], ["O", 0.8478, 0.1337, 0.5698], ["Si", 0.5045, 0.7181, 0.5161], ["Si", 0.9243, 0.5799, 0.4957], ["O", 0.8828, 0.5996, 0.0299], ["O", 0.6151, 0.4734, 0.5933], ["O", 0.9956, 0.6625, 0.1841], ["O", 0.9863, 0.2879, 0.1737]]}, "run_times": ["r²SCAN and HSE06 on the channel's crystal in our DFT code (8 atoms): 44 s on 16 vCPUs (Intel Xeon).", "melt, quench and vibrations of the glass with PET-MAD, 6 runs (117 atoms): 1,514 to 3,008 s each on 4 vCPUs (AMD EPYC, Intel Xeon).", "r²SCAN relaxation of the glass in our DFT code, 6 runs (117 atoms): 183 to 1,057 s each on 16 vCPUs (AMD EPYC).", "levels of the glass in our DFT code, once with HSE06 and twice with dielectric-dependent PBE0, 6 runs (117 atoms): 254 to 480 s each on 16 vCPUs (AMD EPYC).", "melt and quench of the insulator on the channel with PET-MAD, 10 runs (247 atoms): 1,294 to 3,708 s each on 16 vCPUs (AMD EPYC).", "r²SCAN relaxation of the stack in our DFT code, 10 runs (247 atoms): 324 to 929 s each on 16 vCPUs (AMD EPYC, Intel Xeon)."]}